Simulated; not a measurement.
{"formula": "Cs2RbO", "space_group": "C2/m", "property": "plasma frequency and Fermi velocity", "method": {"name": "r²SCAN+rVV10", "program": "The DFT code and BoltzTraP2 26.3.1", "known_error": "In our tests on 28 metals, its plasma frequencies missed the measured ones by 13% in the median and were mostly too high, most of all in the magnets Fe and FeSn, at 1.7 and 2.6 times the measured."}, "notes": ["BoltzTraP2 interpolated the bands from 2224 irreducible k-points. The sums over the Fermi surface are at 300 K, without spin–orbit coupling. The plasma frequency is Drude's, unscreened. All electrons are taken to have one mean free path λ, which isn't calculated. Correlations that make electrons heavier are left out.", "These are the figures of the magnetic order that is given, and can change much with that order.", "The remaining notes are on the crystal's structure and ground state.", "r²SCAN+rVV10 can give a metal moments that are too large, or that the real one lacks, and can choose the wrong order."], "caution": "Some of these results are doubtful; see the notes after them.", "structure": {"cell": {"a": 7.611, "b": 12.961, "c": 8.665, "beta": 112.37}, "sites": [["Cs", "8j", 0.1102, 0.1961, 0.7936], ["Rb", "4i", 0.4794, 0, 0.1938], ["O", "4g", 0, 0.3327, 0]], "relaxed_in": "r²SCAN+rVV10", "starting_structure": "a calculated one from the Open Quantum Materials Database"}, "values": {"plasma_frequency_eV": 0.26, "rms_fermi_velocity_1e5_m_per_s": 1.78, "resistivity_times_mean_free_path_1e-16_ohm_m2": null, "lowest_plasma_frequency_eV": 0.18, "highest_plasma_frequency_eV": 0.32, "resistivity_times_mean_free_path_along_best_axis_1e-16_ohm_m2": null, "resistivity_times_mean_free_path_along_worst_axis_1e-16_ohm_m2": null}, "ground_state": {"method": "r²SCAN+rVV10", "program": "dft", "energy_above_hull_meV_per_atom": null, "magnetic_order": "antiferromagnetic"}, "notes_on_the_results": {"notes": ["The plasma frequency is 0.32 eV normal to the ab plane, 0.24 along b and 0.18 along a, with a root mean square of 0.26. On their own k-mesh, these sums have 0.039 states per eV and atom at the Fermi level.", "The resistivity times λ is 1200 × 10⁻¹⁶ Ω m² normal to the ab plane, 1400 along b and 2300 along a, with a harmonic mean of 1500. A product of over 999 isn't given as a value, since it is only rough, and the k-mesh's noise can make it far too low.", "A plasma frequency under 0.2 eV may be mostly the k-mesh's noise.", "In this method it has few carriers, whose number rests on a slight overlap of the bands, so these figures are only rough.", "The remaining notes are on the crystal's structure and ground state.", "The crystal's relaxation began in space group P-1 with 8 atoms in the primitive cell, and ended within 0.03 Å of the higher symmetry of space group C2/m.", "The spin density's absolute value adds up to 0.49 μB per formula unit, and the moments within atomic spheres, without their signs, to 0.02. Before it's relaxed, this state lies 7.6 meV per atom below the one without spin. Another pattern of the spins is too close in energy to rank, so the pattern is in doubt, and with it the bands near the Fermi level. DFT often gives a crystal a spread spin that the real one lacks, so that spin, and any gap that it opens, may not be real.", "The ground state's bands, in r²SCAN+rVV10, touch or overlap only slightly, and that functional can close a real gap.", "The energy above the hull has no value, since the competing phases weren't searched for spins that no one atom holds, which could lower them too."]}, "run_times": {"this_property": ["r²SCAN+rVV10 single point with band energies, 8 runs (8 atoms, 336 k-points, spin-polarised): from 84 s (bands at 92 k-points) to 8.5 min (bands at 1,112 k-points) on 16 vCPUs (Intel Xeon), summing to 30 min.", "BoltzTraP2, band interpolation and Boltzmann transport, 4 runs (8 atoms, 4 bands): from 2 s (92 irreducible k-points) to 27 s (2,224 irreducible k-points) on 4 vCPUs (AMD EPYC), summing to 35 s.", "Together these used 8.0 vCPU-hours."]}}